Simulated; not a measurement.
{"formula": "Na5U2Cl12", "space_group": "P-1", "property": "plasma frequency and Fermi velocity", "method": {"name": "r²SCAN+U (U = 1 eV on uranium)", "program": "The DFT code and BoltzTraP2 26.3.1", "known_error": "In our tests on 28 metals, its plasma frequencies missed the measured ones by 13% in the median and were mostly too high, most of all in the magnets Fe and FeSn, at 1.7 and 2.6 times the measured."}, "notes": ["BoltzTraP2 interpolated the bands from 676 irreducible k-points. The sums over the Fermi surface are at 300 K, without spin–orbit coupling. The plasma frequency is Drude's, unscreened. All electrons are taken to have one mean free path λ, which isn't calculated. Correlations that make electrons heavier are left out.", "In reality an actinide's 5f bands are much changed by spin–orbit coupling and by correlation, which are left out, so these figures are only a rough guide wherever those bands reach the Fermi level.", "These figures depend on the U, and this method can leave a real Mott insulator metallic.", "These are the figures of the magnetic order that is given, and can change much with that order.", "The remaining notes are on the crystal's structure and ground state.", "The ground state's moments on uranium are the spins alone, without the orbital moments that spin–orbit coupling brings. The real moments on uranium, and their order, may be quite different, or they may vanish.", "r²SCAN+U can choose the wrong magnetic order, or give one to a crystal that really has none."], "caution": "Some of these results are doubtful; see the notes after them.", "values": {"plasma_frequency_eV": 0.19, "rms_fermi_velocity_1e5_m_per_s": 0.19, "resistivity_times_mean_free_path_1e-16_ohm_m2": 301, "lowest_plasma_frequency_eV": 0.1, "highest_plasma_frequency_eV": 0.29, "resistivity_times_mean_free_path_along_best_axis_1e-16_ohm_m2": 140, "resistivity_times_mean_free_path_along_worst_axis_1e-16_ohm_m2": 772, "spin_polarisation_of_current_percent": 100}, "structure": {"cell": {"a": 6.885, "b": 7.83, "c": 9.918, "alpha": 68.18, "beta": 85.12, "gamma": 73.28}, "sites": [["Na", "1a", 0, 0, 0], ["Na", "2i", 0.013, 0.7289, 0.5228], ["Na", "2i", 0.4993, 0.5265, 0.2058], ["U", "2i", 0.4864, 0.0074, 0.2468], ["Cl", "2i", 0.2009, 0.819, 0.2586], ["Cl", "2i", 0.2055, 0.3325, 0.2332], ["Cl", "2i", 0.2892, 0.3638, 0.5891], ["Cl", "2i", 0.2948, 0.7442, 0.9114], ["Cl", "2i", 0.3, 0.9167, 0.5493], ["Cl", "2i", 0.3026, 0.183, 0.9457]], "relaxed_in": "r²SCAN+U (U = 1 eV on uranium)", "starting_structure": "a calculated one from the Alexandria database"}, "ground_state": {"method": "r²SCAN+U", "program": "dft", "energy_above_hull_meV_per_atom": 13, "magnetic_order": "ferromagnetic", "kind_of_order_is_decided_in_this_method": false}, "notes_on_the_results": {"notes": ["The plasma frequency is 0.29 eV at 10° from b, 0.11 at 22° from the normal to the bc plane and 0.10 at 22° from [101], with a root mean square of 0.19.", "The resistivity times λ is 140 × 10⁻¹⁶ Ω m² at 10° from b, 647 at 23° from [10−1] and 772 at 18° from [101], with a harmonic mean of 301.", "The mean plasma frequency is 0.19 eV for the majority spin and 0.00 eV for the minority spin, which add in squares. In these sums the two spins have 0.89 and 0.00 states per eV and atom. With one relaxation time, the current's spin polarisation is 100%, in favour of the majority spin.", "A plasma frequency under 0.2 eV may be mostly the k-mesh's noise.", "The remaining notes are on the crystal's structure and ground state.", "The magnetic order is undecided, since the lowest states are too close to rank with confidence.", "The crystal comes out as a metal with its U, which suits insulators: a U favours moments, and an order of charges or orbitals that would open a gap can be missed."]}, "run_times": {"this_property": ["r²SCAN+U single point with band energies, 6 runs (19 atoms, 240 k-points, spin-polarised): from 3.3 min to 9.6 min (both of those: bands at 320 k-points) on 16 vCPUs, summing to 40 min.", "BoltzTraP2, band interpolation and Boltzmann transport, 3 runs (19 atoms, 2 bands): from 2 s (242 irreducible k-points) to 3 s (676 irreducible k-points) on 4 vCPUs (Intel Xeon), summing to 8 s.", "Together these used 11 vCPU-hours."]}}